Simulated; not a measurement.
{"formula": "LiCuNpS3", "space_group": "Cmcm", "property": "magnetic ordering temperature, exchange couplings and magnons", "method": {"name": "r²SCAN linear response, with a classical Monte Carlo", "program": "The DFT code and UppASD 6.0.2", "known_error": "Our tests had too few crystals with such spins to give its error."}, "notes": ["These values belong to the calculated collinear order, which may well not be the real one, and another order would have others.", "The spins are turned slightly, with all the electrons free to relax, and the energy is mapped on E = −Σ J e·e over pairs of unit vectors, so a positive J favours parallel spins.", "The response is on a k-mesh of 54 points, with 252 empty bands and a smearing of 0.05 eV.", "The Curie–Weiss temperature is much rougher than an ordering temperature, and can have the wrong sign where couplings compete.", "With the same couplings, quantum spins S would have mean-field and Curie–Weiss temperatures (S + 1)/S times as large as these classical ones.", "The remaining notes are on the crystal's structure and ground state.", "A partly filled 5f shell has several states in r²SCAN, and a calculation can end in one that is up to 0.1 eV per atom above the lowest, with another gap and another ranking of the magnetic orders.", "The ground state's moments on neptunium are the spins alone, without the orbital moments that spin–orbit coupling brings. The real moments on neptunium, and their order, may be quite different, or they may vanish.", "r²SCAN puts the filled 5f levels of neptunium too high and the empty ones too low, so the real gap may be much wider than r²SCAN's.", "r²SCAN can choose the wrong magnetic order, or give one to a crystal that really has none."], "caution": "Some of these results are doubtful; see the notes after them.", "structure": {"cell": {"a": 3.872, "b": 12.123, "c": 10.338}, "sites": [["Li", "4c", 0, 0.2492, 0.25], ["Cu", "4c", 0, 0.5231, 0.25], ["Np", "4a", 0, 0, 0], ["S", "4c", 0, 0.914, 0.25], ["S", "8f", 0, 0.3613, 0.5777]], "relaxed_in": "r²SCAN", "starting_structure": "a calculated one from the Open Quantum Materials Database"}, "values": {"neel_temperature_K": null}, "ground_state": {"method": "r²SCAN", "program": "dft", "energy_above_hull_meV_per_atom": 6, "magnetic_order": "antiferromagnetic"}, "notes_on_the_results": {"notes": ["Because of the f moments of Np, none of the figures below is given as a value.", "In this calculation it is an insulator. Its spins are Np 3.00 μB, with what they induce around them. Spin–orbit coupling is left out, and the functional describes the f moments of Np badly, so what follows may be far from the truth.", "The chief couplings in meV, each with the first atom's number of such neighbours and how their spins lie: Np–Np +9.3 (2 at 3.87 Å, parallel), +3.4 (2 at 5.17 Å, half opposed), +0.5 (4 at 6.46 Å, half opposed), −0.6 (2 at 7.74 Å, parallel), −0.03 (8 at 8.20 Å, half opposed).", "All of one atom's couplings add up to: Np +18.1 meV. In such a sum each counts as positive where it favours this order. The model fades them out between 7 and 14 Å, and each sum is of the faded ones, though the chief couplings are given whole. In the model, parallel spins lie 4.3 meV per spin below this order, with the structure held.", "Cooled in UppASD, the model ends in another collinear order, 4.3 meV per spin below this order. That gain is 32.8% of the cooled state's energy. In that state the Np–Np pairs at 5.17 Å that are opposed in this order have a mean cosine of +1.00, and the Np–Np pairs at 6.46 Å that are opposed in this order have a mean cosine of +1.00.", "In a classical Monte Carlo (UppASD) the cooled state orders at 42 K, against 102 K in mean field. That state isn't the collinear order that was calculated. Couplings from small turns may not hold so far from the calculated order, so they suggest only that turning some spins would lower it. In one direction its order has next to no stiffness, since its layers or chains are hardly coupled or since couplings cancel, and a lone layer or chain of such spins never quite orders. So the Monte Carlo's figure is only an estimate: the temperature at which the order spreads across the finite sample that was simulated, or across one of its layers. Whether and where the real crystal orders would depend on its anisotropy and on quantum fluctuations, which are left out. The Curie–Weiss temperature is +102 K for these classical spins."]}, "run_times": {"this_property": ["r²SCAN single point (24 atoms, 40 k-points, spin-polarised, light settings): 90 s on 16 vCPUs (Intel Xeon).", "r²SCAN single point with exchange couplings (24 atoms, 54 k-points, spin-polarised): 14 min on 32 vCPUs (Intel Xeon).", "UppASD, classical Heisenberg Monte Carlo temperature scan with the model's ground state (4 spins and 200 couplings per cell, supercells of some thousands of spins): 61 s on 16 vCPUs (AMD EPYC).", "Together these used 8.2 vCPU-hours."]}}